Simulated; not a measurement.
{"formula": "MgFeRh14", "space_group": "P4/mmm", "property": "orbital make-up of the electronic states", "method": {"name": "r²SCAN, with Löwdin's projections of the states", "program": "our DFT code", "known_error": "In our tests on 61 crystals, our DFT code and VASP agreed within 0.05 eV on a centre and 1 point on a share nine times in ten, but another choice of orbitals often changes a share by 10 to 60% of itself, and typically moves a centre by 0.1 eV, or by 0.3 for an early metal's d and 0.7 for a metal's p."}, "notes": ["Our DFT code projects the states on free atoms' orbitals, made orthogonal by Löwdin's method, and our own script averages over energy, so counts and shares are approximate.", "A shell's centre is the mean energy of the middle 80% of its filled states, over all its element's atoms, and its marks are the means around their 10% and 90% points. Its count includes its share of the bonds, so a formally empty shell has one too.", "Energies are from the Fermi level, and states are counted down to −12 eV. A shell may have gaps between its marks, so its centre is a mean and needn't be a level. Weight in a distant band can pull a mark far out, and the centre too.", "Densities of states are of both spins, and are converged to about 5%, except beside narrow peaks and in dips. Those at the Fermi level are averaged over about 0.1 eV, so beside a steep edge they take in its tail.", "The rest of the states lies in shells that aren't named, such as most elements' outer s, or in no orbital, as between the atoms. Most metals' empty p shells aren't projected on, so their neighbours' counts and shares take in part of that weight.", "The remaining notes are on the crystal's structure and ground state.", "r²SCAN puts the magnetic metals Cr, Fe and Co too low in energy beside many of their compounds, so one that has been made can seem unstable, most of all where that element is among its competing phases.", "r²SCAN can give a metal moments that are too large, or that the real one lacks, and can choose the wrong order."], "structure": {"cell": {"a": 5.37, "c": 7.642}, "sites": [["Mg", "1a", 0, 0, 0], ["Fe", "1c", 0.5, 0.5, 0], ["Rh", "1b", 0, 0, 0.5], ["Rh", "1d", 0.5, 0.5, 0.5], ["Rh", "2e", 0, 0.5, 0.5], ["Rh", "2f", 0, 0.5, 0], ["Rh", "8r", 0.2524, 0.2524, 0.2529]], "relaxed_in": "r²SCAN", "starting_structure": "a calculated one from the Alexandria database"}, "values": {"filled_shells": {"Fe 3d": {"electrons_per_atom": 6.4, "centre_eV": -3.66, "lower_mark_eV": -5.3, "upper_mark_eV": -1.0}, "Rh 4d": {"electrons_per_atom": 8.2, "centre_eV": -2.95, "lower_mark_eV": -5.3, "upper_mark_eV": -0.7}}, "states_at_the_fermi_level_per_eV_per_atom": 1.05, "mean_states_per_eV_per_atom_in_ranges_from_the_fermi_level": {"−1.5 to 0 eV": 1.34, "−0.3 to 0 eV": 1.08, "0 to 0.3 eV": 1.12, "0 to 1.5 eV": 0.98}, "shares_at_the_fermi_level_percent": {"Rh 4d": 91, "Fe 3d": 3, "the rest": 6}, "states_at_the_fermi_level_per_eV_per_atom_of_its_element": {"Fe 3d": 0.49, "Rh 4d": 1.09}}, "ground_state": {"method": "r²SCAN", "program": "our DFT code", "energy_above_hull_meV_per_atom": 30, "magnetic_order": "antiferromagnetic"}, "notes_on_the_results": {"notes": ["Within 1.5 eV of the Fermi level the density of states, per eV and atom and averaged over about 0.1 eV, is highest (1.71) at −1.15 eV. Within 1.5 eV of the Fermi level it is lowest (0.40) at the upper end of that range."]}, "run_times": {"this_property": ["Our DFT code, r²SCAN single point with density of states (32 atoms, 5×5×5 k-mesh, 9×9×9 k-mesh for the density of states, spin-polarised): 7.8 min on 16 vCPUs (Intel Xeon)."]}}